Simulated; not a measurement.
{"formula": "La2O2S", "space_group": "P-3m1", "property": "an insulator's gap by self-consistent GW, the same whatever the starting functional", "method": {"name": "QSGW, starting from the crystal as relaxed in r²SCAN", "program": "VASP 6.6.1; our DFT code", "as_run": ["QSGW, by VASP on top of our DFT code's G₀W₀, on the structure that r²SCAN relaxed in our DFT code, without spin–orbit coupling or phonons. Starting from HSE06, the levels and orbitals are iterated in both G and the screening."], "by_quantity": ["band gap, least direct gap: QSGW"], "in_general": "Quasiparticle self-consistent GW iterates the levels and orbitals until they reproduce themselves, so it doesn't depend on the starting functional. Its screening lacks the attraction between electrons and holes and is too weak, so its gaps were 0.55 eV wider than measured ones on average over 154 crystals (Großmann and colleagues, 2025). Spin–orbit coupling and phonons, which both narrow gaps, are left out. Our DFT code calculates the first step and VASP the further cycles. Our own scripts extrapolate the first step in plane waves and k-points, add the cycles' change, corrected for their coarse mesh, and interpolate onto denser bands."}, "notes": ["QSGW, by VASP on top of our DFT code's G₀W₀, on the structure that r²SCAN relaxed in our DFT code, without spin–orbit coupling or phonons. Starting from HSE06, the levels and orbitals are iterated in both G and the screening."], "structure": {"cell": {"a": 4.059, "c": 6.963}, "sites": [["La", "2d", "1/3", "2/3", 0.2807], ["O", "2d", "1/3", "2/3", 0.6277], ["S", "1a", 0, 0, 0]], "relaxed_in": "r²SCAN", "starting_structure": "a measured one from the Crystallography Open Database"}, "values": {"band_gap_by_QSGW_in_eV": 5.14, "least_direct_gap_by_QSGW_in_eV": 5.51}, "notes_on_the_results": {"notes": ["Band gap by QSGW: 5.14 eV, indirect, from A to K. The least direct gap is 5.51 eV, at Γ.", "Between the two edge states HSE06 gives a gap of 4.11 eV, one step of GW from it gives 4.85 and QSGW gives 5.14."], "on_the_method": {"caveats": ["The numerical error is about ±0.13 eV, its largest part from the first step's extrapolations."], "uncertainty_of_the_calculation": {"band gap": "0.13 eV"}}}, "run_times": {"this_calculation": ["Our DFT code, G₀W₀@HSE06 quasiparticle energies with their ground state, 2 runs (5 atoms, 246 bands, 100 eV screening cutoff): 19 s (24 k-points) and 40 s (72 k-points) on 4 vCPUs (Intel Xeon).", "Our DFT code, G₀W₀@r²SCAN quasiparticle energies with their ground state, 3 runs (5 atoms, 2×2×2 k-mesh): from 6 s (246 bands, 100 eV screening cutoff) to 27 s (966 bands, 260 eV screening cutoff) on 4 vCPUs, summing to 45 s.", "Our DFT code, G₀W₀@r²SCAN quasiparticle energies with their ground state (5 atoms, 2×2×2 k-mesh, 1,824 bands, 400 eV screening cutoff): 28 s on 16 vCPUs (AMD EPYC).", "Our DFT code, r²SCAN single point with band energies (5 atoms, 144 k-points, bands at 9 k-points): 4 s on 4 vCPUs (Intel Xeon)."]}}